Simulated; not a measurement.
{"step": "Mo(CO)* → Mo* + CO*", "face": "β-Mo₂N(001)", "about": "Part of a network of reactions for the thermal atomic layer deposition of Mo2N on itself. The slab was cut from the crystal at rev-vdW-DF2's lattice (a = 4.244, c = 7.987 Å), and is 10.3 Å thick, with its lowest 67% of atoms held and Mo and N outermost. In rev-vdW-DF2 it had the lowest surface energy of 12 endings with the film's own formula, of 8 low-index faces that aren't polar, each in its smallest cell. In rev-vdW-DF2's tests of this slab with Cl, CO and an adatom, a finer k-mesh than the energies' moved an energy of adsorption by up to 0.03 eV (1.3%), a wider cell (where the site was the same) by 0.01 eV (0.4%), and more held layers by 0.01 eV (0.6%), where the percentages are of those energies' mean size. In rev-vdW-DF2 3.5% of the bulk crystal's phonon modes are imaginary, down to 125i cm⁻¹, so it may distort, though this slab didn't. By that functional's static energies this ending would take up more N wherever the film is stable, so a lone fragment here binds to a face that would probably be partly covered. Vibrations are taken on a rigid slab, so by the reduced mass the stretch of a bond to one of its N, other than H's, can be a quarter or more too low. The film is taken to be this form of the crystal, though it may grow in another, or be amorphous.", "method": "Plane-wave PAW DFT in our DFT code. rev-vdW-DF2 made the structures and vibrations, from starts that learned potentials proposed, and r²SCAN+rVV10, optB88-vdW and RPBE are single points on those structures. optB88-vdW is close kin to rev-vdW-DF2, so their agreement shows little, and RPBE has no dispersion, so it binds large fragments too weakly. A star marks what is adsorbed. Each fragment is alone in its cell on a clean face, where a film that grows is crowded and rough. Energies are electronic, with no zero-point energy unless they say so. The slab is Mo72N36, with its lowest 72 atoms held, in a cell of 1.08 nm² by 27.5 Å, with a dipole correction. Its k-mesh is 2×2 shifted for structures and 3×3 shifted for energies, which are extrapolated from a Gaussian smearing of 0.2 eV. Each energy had a search for lower electronic states. rev-vdW-DF2's also tested for a magnet, and the other methods have spin only where it found one. Wavenumbers are with the slab held still, so by the reduced mass the stretch of a bond to one of its atoms is too low, by up to about half where that atom is much the lighter. Reactants and products are each at their lowest found, and apart, from runs that aren't among those timed here. Atoms count as bonded within 1.22 times the sum of their covalent radii plus 0.1 Å, and hollows of different stacking aren't told apart.", "search": "The learned potential PET-MAD began 18 scans and 40 guesses with the bonds half made, and refined the lowest, which it also tried at 24 other places. Another learned potential climbed from 32 copies of the lowest tops. A saddle from a separate search was tried too. DFT tried 3 of the lowest paths, and a lower one may exist. Moves between sites and conformers are taken to be faster than the step. One calculator jumped between all these structures, which is the likely cause of any warning on its trajectory's energy.", "known_errors": ["Against 15 barriers of small molecules on Ru, Rh, Ir and NiAl, derived from measurements (three are those of functionals that match molecular beams, one of them RPBE), the mean absolute error was 0.41 eV (46% of the mean size) in rev-vdW-DF2, 0.50 (55%) in r²SCAN+rVV10, 0.35 (39%) in optB88-vdW and 0.16 (18%) in RPBE. On average rev-vdW-DF2 put the 7 from the gas 0.56 eV (77%) too low, the 5 splittings on the surface 0.29 eV (31%) too low and the 3 recombinations 0.28 eV (22%) too high. In rev-vdW-DF2, 29 differences between them of over 0.2 eV (0.87 on average) were 58% off, and 86% had the right sign. So rev-vdW-DF2 missed our pass mark (0.2 eV and 25%, with differences under 50% off and 85% right in sign). RPBE met it. Trends between faces are barely tested. No measured case had a halogen, a precursor or a large ligand, or was on Mo or a silicide.", "In all 26 whole reactions that were checked against tabulated enthalpies (of metal halides, carbonyls and RuO₄), all four methods put the way from the gaseous precursor to the film too far uphill, by a mean 1.6 to 1.9 eV a molecule (47% to 57% of the mean size). Their spread doesn't show this error, and how it's shared among the steps is unknown.", "A random 162 steps were searched again on PET-MAD alone, about three times as hard and from another seed. In rev-vdW-DF2 its top was over 0.1 eV lower (about 14% of a typical barrier) in 24, and that much higher in 11. Only 10 of the lower ones were converged saddles that lead to the products, and those were at most 0.5 eV lower.", "As a test of the program alone, VASP made r²SCAN+rVV10 single points on the same structures for 1099 steps of smaller fragments without spin. Its barriers differed from our DFT code's by a mean 0.004 eV (0.6% of their mean size), and by at most 0.03."], "outcome": "The top is a saddle that was converged on DFT's forces, with a negative curvature along its mode. DFT relaxations from its two sides gave the structures before and after it. Those could stop at 0.05 eV/Å, so either may be a shelf and no true minimum.", "top_above_the_reactants_eV": {"rev-vdW-DF2": 0.26, "r²SCAN+rVV10": 0.42, "optB88-vdW": 0.28, "RPBE": 0.21, "range": "0.21 eV, 72% of their mean size (0.16 eV without RPBE)"}, "reaction_energy_eV": {"rev-vdW-DF2": 0.06, "r²SCAN+rVV10": 0.3, "optB88-vdW": 0.16, "RPBE": 0.17, "range": "0.24 eV, 139% of their mean size (0.24 eV without RPBE)", "signs": "agree"}, "rates": {"about": "By transition-state theory, at kT/h over the highest in free energy of the top and the two sides, with no tunnelling, diffusion or count of equivalent paths. Where two fragments meet, a constant is per site, and is to be multiplied by both coverages. The adsorbate's atoms vibrate harmonically on a rigid slab, with imaginary modes and those under 50 cm⁻¹ raised to that, which understates the entropy of what is loosely bound.", "°C": [200, 300, 400], "forward": {"rev-vdW-DF2_zero_point_change_to_the_top_eV": -0.02, "rev-vdW-DF2_prefactor_over_the_top_at_300_°C_per_s": "1.7e+13", "log10_rate_constant_per_s": {"rev-vdW-DF2": [10.7, 11.2, 11.5], "r²SCAN+rVV10": [9.0, 9.8, 10.3], "optB88-vdW": [10.4, 11.0, 11.3], "RPBE": [11.2, 11.6, 11.9], "range": [2.2, 1.8, 1.6], "range_without_RPBE": [1.7, 1.4, 1.2]}}, "backward": {"rev-vdW-DF2_zero_point_change_to_the_top_eV": 0.0, "rev-vdW-DF2_prefactor_over_the_top_at_300_°C_per_s": "6.7e+12", "log10_rate_constant_per_s": {"rev-vdW-DF2": [10.6, 11.0, 11.3], "r²SCAN+rVV10": [11.5, 11.7, 11.9], "optB88-vdW": [11.4, 11.7, 11.9], "RPBE": [12.4, 12.5, 12.5], "range": [1.8, 1.5, 1.2], "range_without_RPBE": [0.9, 0.7, 0.6]}}}, "in_rev-vdW-DF2": {"apart": {"Mo(CO)*": "Mo to 3 Mo and 1 N; C to 1 Mo; O to 1 Mo", "Mo*": "Mo to 5 Mo", "CO*": "C to 4 Mo; O to 1 Mo"}, "along_the_path": {"before": {"eV_against_the_top_on_the_structures_mesh": -0.12, "parting_Mo1–C2_Å": 2.37, "bonded": "Mo to 5 Mo; C to 1 Mo"}, "top": {"eV_against_the_top_on_the_structures_mesh": 0.0, "parting_Mo1–C2_Å": 3.56, "bonded": "Mo to 5 Mo; C to 2 Mo"}, "after": {"eV_against_the_top_on_the_structures_mesh": -0.38, "parting_Mo1–C2_Å": 3.99, "bonded": "Mo to 5 Mo; C to 4 Mo; O to 1 Mo"}}, "at_the_top": {"bonds_to_the_slab_Å": {"Mo1–Mo(s)": [2.46, 2.52, 2.54, 2.69, 3.34], "C2–Mo(s)": [2.0, 2.67]}, "own_bonds_Å": {"C2–O3": 1.2}, "bader_charge_e": -0.74, "bader_charges_e": {"Mo1": -0.04, "C2": 0.44, "O3": -1.13}, "work_function_eV": {"clean": 4.15, "with_it": 4.22}, "d_band_centre_of_the_bonded_atoms_when_clean_eV": -0.33, "largest_move_of_a_slab_atom_Å": 0.33, "wavenumbers_cm-1": "59i 64 92 110 168 270 385 389 1694", "structure_Å": "Mo1 0.00 0.00 1.23; C2 -2.54 -2.49 1.32; O3 -3.05 -2.99 2.28; Mo(s) 0.18 0.20 -2.10; Mo(s) -1.50 -1.47 -0.05; Mo(s) 1.59 1.58 -0.25; Mo(s) -1.33 1.59 -0.23; Mo(s) 1.56 -1.33 -0.22; Mo(s) -4.39 -1.40 -0.27"}}, "run_times": ["a search for a fragment's poses with the learned potential PET-MAD (111 atoms): 759 s on 16 vCPUs (AMD EPYC).", "a search for a step's saddles with the learned potential PET-MAD (111 atoms): 1,221 s on 16 vCPUs (Intel Xeon).", "rev-vdW-DF2 search for a saddle and its ends in our DFT code, with the learned potential PET-MAD choosing the steps, 4 runs (111 atoms): 566 to 8,036 s each on 16 vCPUs (AMD EPYC).", "rev-vdW-DF2 relaxation of a slab in our DFT code (108 atoms): 56 s on 16 vCPUs (AMD EPYC).", "rev-vdW-DF2 single point on a slab in our DFT code, with a search for lower electronic states, 3 runs (108 to 111 atoms): 31 to 1,487 s each on 16 vCPUs (AMD EPYC, Intel Xeon).", "r²SCAN+rVV10 single point on a slab in our DFT code, with a search for lower electronic states, 2 runs (108 to 111 atoms): 227 to 354 s each on 16 vCPUs (AMD EPYC, Intel Xeon).", "optB88-vdW single point on a slab in our DFT code, with a search for lower electronic states, 2 runs (108 to 111 atoms): 95 to 217 s each on 16 vCPUs (Intel Xeon).", "RPBE single point on a slab in our DFT code, with a search for lower electronic states, 2 runs (108 to 111 atoms): 122 to 202 s each on 16 vCPUs (Intel Xeon).", "searches for saddles and their ends with a learned potential, and not DFT (111 atoms): 31 s on one shared H100.", "rev-vdW-DF2 relaxation of a held top in our DFT code, with the learned potential PET-MAD choosing the steps (111 atoms): 171 s on 16 vCPUs (Intel Xeon).", "rev-vdW-DF2 force constants of an adsorbate by finite differences in our DFT code (111 atoms): 806 s on 16 vCPUs (Intel Xeon)."]}